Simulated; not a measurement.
{"formula": "Al2SbAs", "space_group": "P-4m2", "property": "a dopant's or impurity's charge states, levels and formation energy", "of": {"defect": "C on Sb's site"}, "series": ["Guests on Sb's site in Al2SbAs (P-4m2)", "C on Sb's site in different crystals"], "results": {"r²SCAN+rVV10": {"method": {"name": "r²SCAN+rVV10 supercell at one k-point, searched from several starting structures in PBEsol, corrected for its size, and set against HSE06's band edges, with the energies of the states that are stable or nearly so from a larger supercell of 96 atoms at four k-points", "program": "VASP 6.6.1 for the supercells and the alignment of the band edges, and our DFT code for the host's permittivities, gap in HSE06 and competing phases, with our own scripts for the search, the relaxations and the size correction", "known_error": "As it's run here, 23 levels of single acceptors were 0.20 eV from measured ones on average, or 48% of their mean depth, and mostly too deep. It gave no value for 1 more, which may be the harder ones. The tests of the method as it's run here weren't blind: the calculation, and our rules for which values count, were refined after results on those cases had been seen, though nothing was fitted to them. With earlier builds and no larger supercell, a blind test missed our pass mark on 15 acceptors, whose depths were 0.20 eV from measured ones on average (75% of the mean depth), and mostly too large. Formation energies were checked only for 8 interstitial 3d metals in Si, and were 0.43 eV (16%) from measured ones on average, and mostly too low.", "formation_energies": "They are VASP's, all raised by 0.09 eV, which is our DFT code's difference from it on single points at a charge of −1, each with its own elements. That is because VASP's PAW files here are lighter."}, "values": {"host_band_gap_in_HSE06_eV": 1.33, "stable_charges": [0, -1], "transition_levels": [{"charges": "0/-1", "rests_on": "a hydrogen-like model with r²SCAN's band mass", "above_valence_band_eV": 0.05, "below_conduction_band_eV": 1.28, "kind": "shallow acceptor"}], "formation_energy_with_fermi_level_at_valence_band_top_eV": {"0": 1.88, "-1": 1.93}, "formation_energy_with_fermi_level_in_mid_gap_eV": 1.26, "growth_for_these_energies": {"favours_the_defect": "most", "chemical_potentials_from_elements_at_0_K_eV": {"C": 0.0, "Sb": -0.09}, "in_equilibrium_with": ["the phases into which the crystal would decompose, in its place", "elemental C", "solid Al₄C₃ from the Materials Project", "solid AlSb from the Materials Project"]}}, "bader_charges": {"method": "Bader's partition of r²SCAN+rVV10's density in our DFT code, on VASP's structures and spins, in units of e. They are usually much smaller than formal charges.", "by_the_cell's_charge": {"−1": {"guest": -2.91, "atom_that_it_replaces": -1.91, "nearest_neighbours": [{"element": "Al", "count": 4, "mean_charge": 2.06, "in_the_perfect_crystal": 1.98}]}}}, "second_code": {"method": "Our DFT code repeated the stable states in r²SCAN+rVV10 as single points on VASP's structures and spins, with its own PAW files and its own energies of the elements. It then searched each for a lower electronic state, with the spin free and the atoms held. The structures, the band edges, any change in a larger supercell and any hydrogen-like estimate are taken from the first calculation, so those aren't checked.", "formation_energy_from_the_elements_in_mid_gap": {"VASP_eV": 1.25, "dft_eV": 1.35, "difference_as_percent": 7.3}, "search_by_charge": {"−1": "It found no state more than 0.05 eV lower."}}}, "HSE06": {"method": {"name": "HSE06 supercell at one k-point, with the atoms relaxed from where r²SCAN+rVV10 left them after a search in PBEsol, and corrected for its size, with r²SCAN+rVV10's changes of energy in a larger supercell of 96 atoms at four k-points", "program": "Our DFT code, after the semilocal runs in VASP 6.6.1, with our own scripts for the search, the relaxations and the size correction", "known_error": "As it's run here, 22 levels of single acceptors were 0.12 eV from measured ones on average, or 29% of their mean depth. It gave no value for 2 more, which may be the harder ones. The tests of the method as it's run here weren't blind: the calculation, and our rules for which values count, were refined after results on those cases had been seen, though nothing was fitted to them."}, "values": {"host_band_gap_eV": 1.34, "stable_charges": [0, -1], "transition_levels": [{"charges": "0/-1", "rests_on": "a hydrogen-like model with r²SCAN's band mass", "above_valence_band_eV": 0.05, "below_conduction_band_eV": 1.29, "kind": "shallow acceptor"}]}}, "DD-RSH-CAM": {"method": {"name": "DD-RSH-CAM supercell at one k-point, with the atoms relaxed from where r²SCAN+rVV10 left them after a search in PBEsol, and corrected for its size, with r²SCAN+rVV10's changes of energy in a larger supercell of 96 atoms at four k-points", "program": "Our DFT code, after the semilocal runs in VASP 6.6.1, with our own scripts for the search, the relaxations and the size correction", "known_error": "As it's run here, 20 levels of single acceptors were 0.53 eV from measured ones on average, or 122% of their mean depth, and mostly too deep. We count that as a miss. It gave no value for 4 more, which may be the harder ones. The tests of the method as it's run here weren't blind: the calculation, and our rules for which values count, were refined after results on those cases had been seen, though nothing was fitted to them."}, "values": {"host_band_gap_eV": 1.42, "stable_charges": [0, -1], "transition_levels": [{"charges": "0/-1", "rests_on": "a hydrogen-like model with r²SCAN's band mass", "above_valence_band_eV": 0.05, "below_conduction_band_eV": 1.38, "kind": "shallow acceptor"}]}}}, "agreement": "The functionals r²SCAN+rVV10, HSE06 and DD-RSH-CAM agree that this defect can turn negative (an acceptor level), and that it is stable at a charge of 0 and −1. A level counts here however deep it is, and needn't dope the crystal. The one level that can be compared is (0/−1): r²SCAN+rVV10, HSE06 and DD-RSH-CAM make it shallow by the same hydrogen-like model, and differ by under 1% of the gap. These results aren't independent: the hybrids start from r²SCAN+rVV10's structures and spins, or from each other's, and try no other charge, and r²SCAN+rVV10 takes HSE06's band edges.", "formation_energy_from_the_elements_in_mid_gap": {"about": "The guest comes from its element at 0 K, and any atom that it replaces returns to its own, so no compound limits their chemical potentials. The Fermi level is in the middle of HSE06's gap, and each method has its own lowest charge there. The elements have r²SCAN's structures and magnetic orders in each method, but for weak moments and moves worth under 0.05 eV, and any change that r²SCAN found in a larger supercell is added in each. Unless it's noted otherwise, the r²SCAN and rev-vdW-DF2 values are VASP's, shifted by our DFT code's difference from it on single points in r²SCAN. The HSE06 value comes from the same code and supercells as its levels, with no dispersion forces. The rev-vdW-DF2 value comes from single points in VASP on r²SCAN's structures and spins, at each charge within 0.5 eV of the lowest in r²SCAN. HSE06's and rev-vdW-DF2's formation energies haven't been checked against measurements.", "r²SCAN+rVV10": {"program": "VASP, shifted towards our DFT code", "charge": -1, "energy_eV": 1.35}, "HSE06": {"program": "our DFT code", "charge": -1, "energy_eV": 1.5, "by_charge_with_fermi_level_at_valence_band_top_eV": {"−1": 2.17}}, "rev-vdW-DF2": {"program": "VASP, shifted towards our DFT code", "charge": -1, "energy_eV": 0.84}, "agreement": {"on_the_sign": "they agree", "spread_eV": 0.66, "spread_as_percent_of_the_mean_size": 54}}, "explaining_quantities": {"about": "These are for the first supercell, and the charges that came out stable, except those whose energy is only an estimate. Each functional relaxes from the last one's structure, and stops once it's predicted to gain under 8 meV more (16 in r²SCAN, after its first step), so distances may be a few hundredths of an Å off its own minimum, or still the last one's. One k-point can split bonds that should be equal, by as much as 6% for a soft centre in a narrow gap, and so a splitting of that size doesn't show a real distortion. A guest's move off its site may be false too. Orbitals are Kohn–Sham ones at the supercell's one k-point, which misses the band edges, and count from that functional's own valence-band top with no correction for the cell's charge, so they aren't transition levels. The nearest atoms needn't all be bonded.", "host_band_edges_on_r²SCAN+rVV10's_structure_with_the_mean_potentials_aligned": {"r²SCAN+rVV10": {"valence_band_top_eV": 0.0, "conduction_band_bottom_eV": 1.02}, "HSE06": {"valence_band_top_eV": -0.25, "conduction_band_bottom_eV": 1.08}}, "host_static_permittivity_in_r²SCAN_principal_values": [11.1, 11.1, 11.2], "r²SCAN+rVV10": {"moments_and_shares": "within VASP's atomic spheres", "nearest_atoms_of_the_replaced_atom_Å": {"Al": [2.63, 2.63, 2.63, 2.63]}, "by_charge": {"-1": {"no_atom_moved_in_this_functional": true, "nearest_atoms_Å": {"Al": [2.03, 2.03, 2.03, 2.04]}, "guest_off_its_site_Å": 0.01, "largest_move_of_a_host_atom_Å": 0.61, "the_cell's_moment_μB": 0, "highest_filled_orbital": {"eV": -0.2, "percent_on_the_guest": 0}, "lowest_empty_orbital": {"eV": 1.55, "percent_on_the_guest": 1}}}}, "HSE06": {"moments_and_shares": "Hirshfeld's and Voronoi's, in our DFT code", "nearest_atoms_of_the_replaced_atom_Å": {"Al": [2.62, 2.62, 2.63, 2.63]}, "by_charge": {"-1": {"nearest_atoms_Å": {"Al": [2.03, 2.03, 2.03, 2.03]}, "guest_off_its_site_Å": 0.01, "largest_move_of_a_host_atom_Å": 0.6, "the_cell's_moment_μB": 0, "highest_filled_orbital": {"eV": -0.25, "percent_on_the_guest": 0}, "lowest_empty_orbital": {"eV": 1.9, "percent_on_the_guest": 1}}}}, "DD-RSH-CAM": {"moments_and_shares": "Hirshfeld's and Voronoi's, in our DFT code", "nearest_atoms_of_the_replaced_atom_Å": {"Al": [2.62, 2.62, 2.63, 2.63]}, "by_charge": {"-1": {"nearest_atoms_Å": {"Al": [2.03, 2.03, 2.03, 2.03]}, "guest_off_its_site_Å": 0.01, "largest_move_of_a_host_atom_Å": 0.6, "the_cell's_moment_μB": 0, "highest_filled_orbital": {"eV": -0.24, "percent_on_the_guest": 0}, "lowest_empty_orbital": {"eV": 1.97, "percent_on_the_guest": 1}}}}}, "structure": {"host": {"relaxed_in": "r²SCAN+rVV10", "relaxed_by": "our DFT code", "cell": {"a": 4.179, "c": 5.918}, "sites": [["Al", "2g", 0, 0.5, 0.2691], ["Sb", "1a", 0, 0, 0], ["As", "1c", 0.5, 0.5, 0.5]], "starting_structure": "an ordered model of a disordered alloy, made by putting other elements into a structure from the Materials Project or the Crystallography Open Database and relaxing it with the learned potential PET-OMat"}, "defect_in_r²SCAN+rVV10": {"supercell_vectors_Å": [[-4.179, -8.358, -5.918], [4.179, -8.358, 5.918], [-8.358, 4.179, 5.918]], "the_16_nearest_atoms_from_the_guest_by_charge_Å": {"-1": [["Al", -0.01, 1.65, 1.19], ["Al", -0.01, -1.65, 1.19], ["Al", -1.64, 0.01, -1.21], ["Al", 1.63, 0.0, -1.21], ["As", 2.0, 2.01, 2.82], ["As", -1.99, -2.03, 2.82], ["As", -2.01, 2.03, -2.82], ["As", 2.03, -2.0, -2.83], ["As", 2.04, 2.0, -2.82], ["As", -2.01, -2.02, -2.83], ["As", -2.01, 2.02, 2.83], ["As", 2.01, -2.04, 2.82], ["Sb", -4.05, 0.04, 0.02], ["Sb", 4.08, -0.03, -0.08], ["Sb", 0.02, 4.1, 0.03], ["Sb", -0.03, -4.11, 0.02]]}}}, "notes": {"on all the methods": ["Charges from +1 to −1 were calculated, in a supercell of 48 atoms whose images lie 11.1 Å apart. There, at one mean-value k-point, away from Γ, VASP relaxed 16 defect structures with PBEsol, and then, with r²SCAN+rVV10, the best at each charge that the defect held. A relaxation stops, often at its first step in the second functional, once it is predicted to gain under 4 meV more in the first or 8 meV in the second (16 after its first step), and that gain is counted. One that runs out of steps may have up to 50 meV left. The size correction (after Kumagai and Oba) uses a static permittivity of 11.1 to 11.2 by axis. Of the structures in PBEsol, 4 began from random distortions, at a charge of −1. Where PBEsol left other forms near the best there, the lowest few were relaxed in r²SCAN+rVV10 too. That stage found no clearly lower state that is counted.", "Only the nearest neighbours are listed, so longer bonds may be left out.", "Every value leaves out spin–orbit coupling, which in r²SCAN+rVV10 narrows the host's gap by 0.17 eV (17%).", "The host was relaxed with its symmetry kept. On a coarser k-mesh that both codes took, VASP's gap with the supercell's PAW files differs from our DFT code's in HSE06 by +0.025 eV (+1.9%), and in DD-RSH-CAM by +0.101 eV (+7.2%). The conduction-band bottom is set by our DFT code's gap, so depths below it from VASP's cells would change by as much against VASP's own.", "DD-RSH-CAM's share of exact exchange comes from the electronic permittivity in r²SCAN, and wasn't made self-consistent. Fitted to the screening in the random-phase approximation on r²SCAN's bands, its inverse range is 1.17 Å⁻¹.", "The search can still miss a lower structure. In 91 settled defects of a random sample, twelve further random starting structures at each charge that they held lowered the least energy at some Fermi level by over 0.1 eV in 11, in r²SCAN's first supercell. The median of those falls was 0.4 eV (17% of the gap), and the largest 1.9 eV. Counting unstable charges too, 27 of 424 states fell by over 0.1 eV. This record's values include no such further random structures.", "To scale any error here, 0.1 eV is 7.5% of this crystal's gap in HSE06. The tests and other runs of ours that the methods' notes cite mostly used earlier builds of the programs."], "on r²SCAN+rVV10": ["Aligned by the mean electrostatic potential, HSE06's valence-band top lies 0.25 eV below r²SCAN+rVV10's, and its conduction-band bottom 0.06 eV above r²SCAN+rVV10's, whose gap is 1.02 eV with the supercell's settings. Unless it is said below, a deep level stays put while those edges move, so its depth changes by that edge's shift.", "With r²SCAN+rVV10, VASP also relaxed the states that are stable or nearly so in a larger supercell, of 96 atoms whose images lie 14.5 Å apart, and corrected them likewise. That changed their energies by −0.09 eV at −1. In that cell they and the perfect crystal were last relaxed with four k-points in place of one, which by itself changed their energies by up to 0.01 eV. The results include those changes, while the structures are the first cell's. Any other charge takes the change of the nearest one that was repeated. Counting from the valence-band top, the first cell alone gave (0/−1) shallow, about 0.048 eV from the valence-band top by a hydrogen-like model.", "The level (0/−1) is shallow: no deeper state of its hole was found by a search that began in PBEsol, and a hydrogen-like model with a calculated band mass of 0.44 free-electron masses binds it by roughly 0.048 eV.", "At a charge of −1, it has 4 Al at 2.03 Å, where Sb had 4 Al at 2.63 Å.", "These energies put the crystal 37 meV per atom above its competing phases of other formulas, so it is taken as level with them, which narrows the chemical potentials' range or fixes them.", "With the Fermi level at the valence-band top, the formation energy is 3.60 eV at a charge of +1. By these runs that charge is never stable, and in a larger cell the defect may not keep it.", "The chemical potentials rest on energies at 0 K in r²SCAN+rVV10, by our DFT code, of the elements, the host and any competing phases, each relaxed within its symmetry and searched for lower magnetic states in small cells. Those phases were picked from lists of known and predicted crystals by earlier calculations and learned potentials' estimates, so one may have been missed. Unmeasured cells that seem to be only the host with a little of the guest weren't counted."], "on HSE06": ["Our DFT code then relaxed the perfect cell and three of the defect's structures in HSE06, on the same lattice but without dispersion forces. The perfect cell's atoms moved by up to 0.01 Å, which gained 0.01 eV, and the defect's structures were given the same moves beforehand. The valence-band top and the gap of 1.34 eV are HSE06's by our DFT code for the crystal's own cell, whose atoms were relaxed likewise, but on a k-mesh and with its symmetry kept. That widened the gap by 0.01 eV.", "At each structure's end our DFT code searched for a lower electronic state, with the net spin free. The atoms were held in that search, so it can miss a state that is lower only once they have moved. For the states that count it found none more than 0.03 eV lower.", "With r²SCAN+rVV10, VASP also relaxed the states that are stable or nearly so in a larger supercell, of 96 atoms whose images lie 14.5 Å apart, and corrected them likewise. That changed their energies by −0.09 eV at −1. In that cell they and the perfect crystal were last relaxed with four k-points in place of one, which by itself changed their energies by up to 0.01 eV. HSE06 wasn't run in that cell, and its energies at those charges are given the same changes. Any other charge takes the change of the nearest one that was repeated.", "As the Fermi level rises through the gap, the defect's charge goes from 0 to −1. (0/−1) is shallow: no deeper state of its hole was found, and a hydrogen-like model with a calculated band mass of 0.44 free-electron masses binds it by roughly 0.048 eV. No positive state was found to be stable in the gap.", "Counting from the valence-band top, the study from r²SCAN+rVV10's energies, in HSE06's gap of 1.33 eV on r²SCAN's structure, has (0/−1) shallow, about 0.048 eV from the valence-band top by a hydrogen-like model.", "At a charge of −1, it has 4 Al at 2.03 Å, where Sb had 4 Al at 2.62 Å.", "In HSE06 some of the charge is in a band at a charge of 0, so that state is left out.", "The defect's own relaxation in HSE06 gained 0.02 eV at +1 and 0.01 eV at −1.", "These further numbers aren't settled. A state at a charge of 0 isn't counted, since some of the charge is in a band. If it is counted, then by HSE06's own states, at +1, 0 and −1, (0/−1) lies 0.06 eV above the valence-band top. The energy of so spread a hole depends on the cell. At its one k-point, the perfect crystal's highest filled level lies 0.36 eV below the valence-band top, and the hole gains up to 0.11 eV by exchange with itself.", "A shallow level's depth isn't the hybrid's own, since the model takes the mass and permittivity that the study in r²SCAN used."], "on DD-RSH-CAM": ["Our DFT code then relaxed the perfect cell and three of the defect's structures in DD-RSH-CAM, on the same lattice but without dispersion forces. The perfect cell's atoms moved by up to 0.01 Å, which gained 0.01 eV, and the defect's structures were given the same moves beforehand. The valence-band top and the gap of 1.42 eV are DD-RSH-CAM's by our DFT code for the crystal's own cell, whose atoms were relaxed likewise, but on a k-mesh and with its symmetry kept. That widened the gap by 0.01 eV. DD-RSH-CAM's share of exact exchange falls from 100% at short range to 11% at long range, which is the inverse of the crystal's electronic permittivity, and is half way between at 0.4 Å.", "At each structure's end our DFT code searched for a lower electronic state, with the net spin free. The atoms were held in that search, so it can miss a state that is lower only once they have moved. For the states that count it found none more than 0.03 eV lower.", "With r²SCAN+rVV10, VASP also relaxed the states that are stable or nearly so in a larger supercell, of 96 atoms whose images lie 14.5 Å apart, and corrected them likewise. That changed their energies by −0.09 eV at −1. In that cell they and the perfect crystal were last relaxed with four k-points in place of one, which by itself changed their energies by up to 0.01 eV. DD-RSH-CAM wasn't run in that cell, and its energies at those charges are given the same changes. Any other charge takes the change of the nearest one that was repeated.", "As the Fermi level rises through the gap, the defect's charge goes from 0 to −1. (0/−1) is shallow: no deeper state of its hole was found, and a hydrogen-like model with a calculated band mass of 0.44 free-electron masses binds it by roughly 0.048 eV. No positive state was found to be stable in the gap.", "Counting from the valence-band top, the study from r²SCAN+rVV10's energies, in HSE06's gap of 1.3 eV, has (0/−1) shallow, about 0.048 eV from the valence-band top by a hydrogen-like model.", "At a charge of −1, it has 4 Al at 2.03 Å, where Sb had 4 Al at 2.62 Å.", "In DD-RSH-CAM some of the charge is in a band at a charge of 0, so that state is left out.", "The defect's own relaxation in DD-RSH-CAM gained 0.01 eV at +1 and 0.00 eV at −1.", "These further numbers aren't settled. A state at a charge of 0 isn't counted, since some of the charge is in a band. If it is counted, then by DD-RSH-CAM's own states, at +1, 0 and −1, (0/−1) lies 0.13 eV above the valence-band top. The energy of so spread a hole depends on the cell. At its one k-point, the perfect crystal's highest filled level lies 0.36 eV below the valence-band top, and the hole gains up to 0.18 eV by exchange with itself.", "A shallow level's depth isn't the hybrid's own, since the model takes the mass and permittivity that the study in r²SCAN used."]}, "run_times": ["HSE06 single point, with a search for lower states, in our DFT code (48 atoms): 352 s on 8 vCPUs (Intel Xeon).", "HSE06 relaxation, with a search for lower states, in our DFT code, 4 runs (48 atoms): 138 to 1,356 s each on 8 vCPUs (Intel Xeon).", "HSE06 band edges of the host in our DFT code, 2 runs (4 atoms): 13 s each on 16 vCPUs (Intel Xeon).", "HSE06 relaxation of the host's own cell in our DFT code (4 atoms): 9 s on 8 vCPUs (AMD EPYC).", "DD-RSH-CAM single point, with a search for lower states, in our DFT code (48 atoms): 261 s on 8 vCPUs (AMD EPYC).", "DD-RSH-CAM relaxation, with a search for lower states, in our DFT code, 4 runs (48 atoms): 205 to 1,285 s each on 8 vCPUs (AMD EPYC, Intel Xeon).", "DD-RSH-CAM band edges of the host in our DFT code, 2 runs (4 atoms): 14 to 16 s each on 16 vCPUs (Intel Xeon).", "DD-RSH-CAM relaxation of the host's own cell in our DFT code (4 atoms): 16 s on 8 vCPUs (Intel Xeon).", "HSE06 single point of a reference in our DFT code, 2 runs (2 to 4 atoms): 16 to 23 s each on 8 vCPUs (AMD EPYC).", "r²SCAN+rVV10 single point, with a search for lower states, in our DFT code, 2 runs (48 atoms): 29 to 43 s each on 8 vCPUs (AMD EPYC).", "r²SCAN+rVV10 single point of a reference in our DFT code, 2 runs (2 to 4 atoms): 4 to 18 s each on 8 vCPUs (AMD EPYC, Intel Xeon)."]}